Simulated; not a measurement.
{"material": "AlN with Zr on 6.25% of the cation sites and compensating vacancies on 2.08% of the cation sites, stress-free", "series": ["AlN with 3 X on cation sites and 1 cation vacancy, in a cell of 48 formula units, stress-free: the element X changes", "Wurtzites with 3 Zr on cation sites and 1 cation vacancy, in a cell of 48 formula units, stress-free: the host changes", "AlN with 3n Zr on cation sites and n cation vacancies, in a cell of 48 formula units, stress-free: the number n changes"], "method": "Plane-wave PAW DFT in our DFT code, with static nuclei, in a neutral periodic cell of 48 formula units, Al44Zr3N48. Structures were searched with the learned potential PET-MAD, which also proposed the steps, and relaxed on r²SCAN+rVV10's forces at the k-point (¼, ¼, ¼). Values in r²SCAN, PBEsol and LDA are each relaxed again in that functional, on its own lattice, and HSE06's are single points on the r²SCAN+rVV10 structures. Energies, gaps and charges are taken on four k-points that include Γ, after a search for lower electronic states, which also tries spin in the main method, and in the others if the gap is narrow. A gap is between the last filled and the first empty level there, a defect's included. The smooth cutoff is centred at 570 eV, or 510 eV in HSE06. The cell's size and c/a are free, and it keeps its hexagonal shape. The cations are in one fixed quasi-random arrangement. Coordinations are Hoppe's effective ones, with their weighted bond lengths. The dopants' and vacancies' sites aren't searched again in the reversed state, so it can differ in energy. Uniform reversal is a climbing elastic band on which the columns of atoms along c are held in step. The atoms are otherwise free. A barrier is its top over the starting state. That top wasn't tested for a second unstable direction, so a lower way may lie beside it. The polarisation is half the charge that a reversal moves along c, by Berry phases. Those phases, and the images' and the reversed state's energies, are at (¼, ¼, ¼). The steepest slope is the field along c at which the band's own path would run downhill throughout. Nothing is relaxed in a field, so it only estimates the intrinsic coercive field. Real films switch by nuclei and moving walls, at lower fields. The free path holds no atoms, and its barrier depends on the cell's size. It was searched with PET-MAD, on which its way between the saddles rests. The other methods have only the saddle that is highest in the main one.", "known_errors": ["The checks against measurements give mean differences, for r²SCAN+rVV10 unless another method is named. Our marks were set beforehand. A value's is in brackets, and changes between compositions or stresses have to be within 50% of their size, with 80% going the right way.", "The polarisation, against the remanent one of AlScN, AlBN, AlYN, AlGdN, GaScN and ZnMgO films: 7% off on 15 values (mark 10%); the changes are 37% off; 6 of 6 go the right way. This met our marks.", "The steepest slope of a uniform reversal's energy against its polarisation, in stress-free cells, against alloy films' coercive fields: 4.0 times as large on 9 values (mark 50%). This missed our marks. In clamped AlScN it's 6 times. Films switch by nuclei and moving walls.", "That slope's relative changes, against those of coercive fields: the changes are 39% off; 12 of 14 go the right way. This met our marks.", "Barriers have no measured values. Other dopants weren't checked, nor the effects of vacancies.", "VASP's r²SCAN+rVV10 differs by 1% on 6 barriers (of 228 meV per formula unit on average).", "In undoped crystals, on 24 barriers (of 409 meV per formula unit on average), the differences from the RPA are 3% for r²SCAN+rVV10, 4% for r²SCAN, 8% for PBEsol, 4% for LDA and 2% for HSE06.", "The free path is searched twice, the second time harder, and the lower sound one is kept. ", "Our DFT code warns that the Berry phases' mesh is coarse, but 2×2×4 k-points changed 7 polarisations by 0.2% at most.", "Another quasi-random arrangement of the dopants changed 12 uniform barriers by 4% on average, and 19 meV per formula unit at most."], "starting_state": {"r²SCAN+rVV10": {"a_A": 3.149, "c_A": 4.957, "c_over_a": 1.574, "mean_u": 0.3876, "least_and_most_buckling_of_a_column_A": [0.35, 0.62], "volume_per_cation_site_A3": 21.28, "by_element": {"Al": {"coordination": 4.0, "bond_A": 1.892, "bader_charge_e": 2.5}, "Zr": {"coordination": 3.9, "bond_A": 2.055, "bader_charge_e": 2.31}, "N": {"coordination": 3.9, "bond_A": 1.898, "bader_charge_e": -2.44}}}, "gap_eV": {"r²SCAN+rVV10": 2.86, "HSE06": 3.71}}, "uniform_reversal": {"by the layered hexagonal structure": {"motion": "Each buckled layer flattens, and buckles the other way.", "barrier_meV_per_formula_unit": {"r²SCAN+rVV10": 162.3, "r²SCAN": 170.8, "PBEsol": 131.4, "LDA": 129.6, "HSE06": 158.5}, "polarisation_uC_per_cm2": {"r²SCAN+rVV10": 125.7, "r²SCAN": 125.7, "PBEsol": 124.2, "LDA": 125.9}, "steepest_slope_as_a_field_there_and_back_MV_per_cm": {"r²SCAN+rVV10": [23.7, 23.8], "r²SCAN": [24.6, 24.7], "PBEsol": [19.9, 20.0], "LDA": [20.2, 20.2]}, "reversed_state's_energy_meV_per_formula_unit": {"r²SCAN+rVV10": 0.1, "r²SCAN": 0.1, "PBEsol": 0.2, "LDA": 0.1}, "r²SCAN+rVV10": {"anions'_mean_travel_against_the_cations_A": 1.118, "effective_charge_of_an_anion_over_that_travel_e": -2.99, "images": {"charge_switched_uC_per_cm2": [0.0, 8.2, 19.8, 36.9, 60.9, 92.2, 127.4, 159.5, 190.7, 214.6, 231.6, 243.2, 251.4], "energy_meV_per_formula_unit": [0.0, 13.0, 48.3, 98.5, 144.4, 162.4, 157.0, 162.4, 144.4, 98.6, 48.6, 13.2, 0.1], "largest_force_left_eV_per_A": 0.06}}, "top": {"r²SCAN+rVV10": {"a_A": 3.299, "c_A": 4.283, "c_over_a": 1.298, "mean_u": 0.5283, "least_and_most_buckling_of_a_column_A": [-0.15, -0.04], "volume_per_cation_site_A3": 20.19, "by_element": {"Al": {"coordination": 4.3, "bond_A": 1.93, "bader_charge_e": 2.52}, "Zr": {"coordination": 4.6, "bond_A": 2.081, "bader_charge_e": 2.34}, "N": {"coordination": 4.2, "bond_A": 1.937, "bader_charge_e": -2.46}}}, "gap_eV": {"r²SCAN+rVV10": 3.17, "HSE06": 3.99}}}}, "lowest_free_path_found": {"search": "PET-MAD relaxed 10 paths, towards 1 reversed state. The one that was kept, by its r²SCAN+rVV10 top, began as the route by the layered hexagonal structure, taken by single columns. It has 20 high summits in PET-MAD, of which r²SCAN+rVV10 refined 1.", "barrier_meV_per_formula_unit": {"r²SCAN+rVV10": 79.6, "r²SCAN": 77.2, "PBEsol": 77.1, "LDA": 79.2, "HSE06": 76.9}, "r²SCAN+rVV10": {"barrier_eV_per_cell": 3.82, "barrier_over_the_lowest_uniform_one": 0.49, "columns_at_the_top": {"under a fifth of the way": 8, "on their way": 1, "over four fifths of the way": 15}}, "top": {"r²SCAN+rVV10": {"a_A": 3.165, "c_A": 4.969, "c_over_a": 1.57, "mean_u": 0.533, "least_and_most_buckling_of_a_column_A": [-0.63, 0.6], "volume_per_cation_site_A3": 21.56, "by_element": {"Al": {"coordination": 3.9, "bond_A": 1.887, "bader_charge_e": 2.5}, "Zr": {"coordination": 4.0, "bond_A": 2.075, "bader_charge_e": 2.34}, "N": {"coordination": 3.8, "bond_A": 1.894, "bader_charge_e": -2.44}}}, "gap_eV": {"r²SCAN+rVV10": 2.62, "HSE06": 3.48}}}, "changes": {"from": "AlN, stress-free", "the barrier to uniform reversal by the layered hexagonal structure, in meV per formula unit": {"r²SCAN+rVV10": -63.9, "r²SCAN": -64.0, "PBEsol": -63.1, "LDA": -64.5, "HSE06": -65.1, "methods_agree_on_the_sign": "yes"}, "the barrier on the lowest free path found, in meV per formula unit": {"r²SCAN+rVV10": -15.4, "r²SCAN": -14.2, "PBEsol": -15.4, "LDA": -16.8, "HSE06": -15.1, "methods_agree_on_the_sign": "yes"}, "the polarisation that reverses by the layered hexagonal structure, in μC/cm²": {"r²SCAN+rVV10": -9.3, "r²SCAN": -9.0, "PBEsol": -9.6, "LDA": -10.1, "methods_agree_on_the_sign": "yes"}}, "r²SCAN+rVV10_structure_at_the_top_by_the_layered_hexagonal_structure": {"cell_A": [[9.898, 0.0, 0.0], [0.0, 11.429, 0.0], [0.0, 0.0, 8.566]], "fractional_positions": {"Al": "0.0000 0.0026 0.9632; 0.1630 0.2549 0.9648; 0.0007 0.1678 0.2140; 0.1631 0.4190 0.2160; 0.9975 0.0020 0.4637; 0.1646 0.2558 0.4648; 0.0009 0.1680 0.7140; 0.1639 0.4208 0.7136; 0.9996 0.4997 0.9638; 0.1650 0.7475 0.9637; 0.0013 0.6650 0.2146; 0.1618 0.9143 0.2047; 0.9947 0.4976 0.4644; 0.1624 0.7460 0.4635; 0.0011 0.6647 0.7119; 0.1603 0.9139 0.7227; 0.3299 0.9996 0.9602; 0.5014 0.2436 0.9743; 0.3298 0.1696 0.2031; 0.5005 0.4132 0.2080; 0.5016 0.2520 0.4594; 0.3313 0.1703 0.7269; 0.3272 0.5017 0.9762; 0.4958 0.7518 0.9518; 0.3299 0.6694 0.2166; 0.5008 0.9166 0.2025; 0.3333 0.5001 0.4580; 0.5021 0.7474 0.4723; 0.3285 0.6693 0.7112; 0.5042 0.9167 0.7236; 0.6704 0.9994 0.9659; 0.8353 0.2460 0.9611; 0.6697 0.1649 0.2163; 0.8313 0.4115 0.1906; 0.6707 0.9992 0.4609; 0.8349 0.2519 0.4671; 0.6697 0.1617 0.7125; 0.8360 0.4172 0.7364; 0.8390 0.7557 0.9525; 0.8371 0.9178 0.2140; 0.6741 0.4951 0.4699; 0.8357 0.7513 0.4705; 0.6718 0.6687 0.7166; 0.8359 0.9194 0.7115", "Zr": "0.3321 0.0007 0.4695; 0.5081 0.4210 0.7411; 0.6681 0.6587 0.1975", "N": "0.0024 0.0016 0.2284; 0.1669 0.2515 0.2286; 0.0033 0.1668 0.4790; 0.1657 0.4199 0.4762; 0.0005 0.0021 0.7282; 0.1659 0.2543 0.7302; 0.0030 0.1652 0.9786; 0.1648 0.4189 0.9832; 0.9954 0.5001 0.2282; 0.1648 0.7509 0.2280; 0.9994 0.6641 0.4777; 0.1544 0.9101 0.4821; 0.0026 0.5024 0.7298; 0.1646 0.7503 0.7289; 0.9993 0.6675 0.9783; 0.1645 0.9151 0.9749; 0.3310 0.0002 0.2204; 0.4985 0.2436 0.2267; 0.3322 0.1787 0.4851; 0.4968 0.4152 0.4742; 0.3303 0.9991 0.7328; 0.5038 0.2369 0.7345; 0.3287 0.1648 0.9747; 0.4797 0.4056 0.9851; 0.3321 0.5031 0.2282; 0.4904 0.7554 0.2324; 0.3315 0.6676 0.4770; 0.5109 0.9131 0.4834; 0.3230 0.5081 0.7331; 0.4960 0.7505 0.7227; 0.3324 0.6694 0.9805; 0.4977 0.9188 0.9721; 0.6666 0.9964 0.2257; 0.8348 0.2468 0.2305; 0.6660 0.1646 0.4755; 0.8382 0.4121 0.4892; 0.6696 0.9975 0.7307; 0.8326 0.2444 0.7269; 0.6688 0.1633 0.9830; 0.8493 0.4056 0.9693; 0.6686 0.4836 0.2454; 0.8441 0.7547 0.2323; 0.6689 0.6688 0.4847; 0.8347 0.9191 0.4764; 0.6803 0.5075 0.7118; 0.8399 0.7547 0.7215; 0.6679 0.6899 0.9654; 0.8377 0.9195 0.9789"}}, "run_times": ["one route's r²SCAN+rVV10 relaxations and elastic bands in our DFT code, with starts and steps from PET-MAD (95 atoms): 447 s on 8 vCPUs (AMD EPYC).", "a search for paths with PET-MAD, and its r²SCAN+rVV10 saddles in our DFT code, 2 runs (95 atoms): 2,577 to 6,149 s each on 16 vCPUs (AMD EPYC).", "r²SCAN+rVV10 single points in our DFT code, with a search for lower electronic states and Bader charges (95 atoms): 329 s on 16 vCPUs (AMD EPYC).", "the phases, bands and saddle relaxed again in r²SCAN, in our DFT code, with steps from PET-MAD (95 atoms): 547 s on 8 vCPUs (AMD EPYC).", "r²SCAN single points in our DFT code, with a search for lower electronic states (95 atoms): 96 s on 16 vCPUs (AMD EPYC).", "the phases, bands and saddle relaxed again in PBEsol, in our DFT code, with steps from PET-MAD (95 atoms): 421 s on 8 vCPUs (AMD EPYC).", "PBEsol single points in our DFT code, with a search for lower electronic states (95 atoms): 32 s on 16 vCPUs (AMD EPYC).", "the phases, bands and saddle relaxed again in LDA, in our DFT code, with steps from PET-MAD (95 atoms): 461 s on 8 vCPUs (AMD EPYC).", "LDA single points in our DFT code, with a search for lower electronic states (95 atoms): 34 s on 16 vCPUs (AMD EPYC).", "HSE06 single points in our DFT code, with a search for lower electronic states (95 atoms): 38 s on one H200.", "r²SCAN+rVV10 single points in our DFT code, with a search for lower electronic states and Berry phases (95 atoms): 247 s on 16 vCPUs (AMD EPYC).", "r²SCAN single points in our DFT code, with a search for lower electronic states and Berry phases (95 atoms): 190 s on 16 vCPUs (AMD EPYC).", "PBEsol single points in our DFT code, with a search for lower electronic states and Berry phases (95 atoms): 69 s on 16 vCPUs (AMD EPYC).", "LDA single points in our DFT code, with a search for lower electronic states and Berry phases (95 atoms): 70 s on 16 vCPUs (AMD EPYC)."]}